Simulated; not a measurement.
{"film": "Rh", "face": "Rh(211)", "precursor": "Rh(CH2CHCH2)(CO)2", "co_reactants": ["NH3"], "about": "A calculated cycle of thermal atomic layer deposition (ALD), in growth on one face of the film itself, so it says nothing of nucleation on another material. Its values are calculated, and use a measurement only where they say so. The precursor and the process may never have been tried, and volatility wasn't calculated. * marks an adsorbed species, (g) a gas and (s) a solid. Formulas show which atoms are joined, and no multiple bonds.", "caveat": "In rev-vdW-DF2's tests of this slab with Cl, CO and an adatom, a finer k-mesh than the energies' moved an energy of adsorption by up to 0.02 eV (1.3%), a wider cell (where the site was the same) by 0.006 eV (0.4%), and more held layers by 0.03 eV (1.7%), where the percentages are of those energies' mean size. The clean slab has no moment in rev-vdW-DF2, but r²SCAN+rVV10 has a magnetic state that is 2 meV an atom lower, which isn't used.", "series": ["Thermal ALD on Rh(211) with NH3, in which the metal's precursor changes", "Thermal ALD on Rh(211) from Rh(CH2CHCH2)(CO)2, in which the co-reactant changes", "Thermal ALD from Rh(CH2CHCH2)(CO)2 and NH3, in which the film or its face changes"], "conditions": "Rh(CH2CHCH2)(CO)2 at 10 Pa for 2 s, then NH3 at 100 Pa for 10 s, each followed by 5 s in vacuum.", "method": {"slab": "The slab was cut from the crystal at rev-vdW-DF2's lattice (a = 3.811 Å), and is 8.4 Å thick, with its lowest 50% of atoms held. It has (111) terraces three atoms wide, between (100) steps.", "dft": "Plane-wave PAW DFT in our DFT code. Each adsorbed fragment and each step was calculated alone on a slab about 11 to 14 Å wide. Learned potentials proposed poses and paths, and rev-vdW-DF2 gave the structures and the adsorbates' harmonic vibrations. r²SCAN+rVV10, optB88-vdW and RPBE are single points on those. optB88-vdW is close kin to rev-vdW-DF2, so their agreement shows little. RPBE has no dispersion, and can leave a molecule unbound on those structures, which acts as a false barrier to its landing, so its kinetics means little for bulky precursors.", "network": "The steps were listed by rule: the loss of each ligand, the scissions of small fragments, chosen transfers of H and of ligands, and the ways to volatile products. A step outside that list may be faster. A metal complex or silane that any of our cycles doses is taken only in the pose in which it lands, even where a step makes it on the face. Some have a form that is lower by 0.2 to about 2 eV, so such a step can be far too slow. A larger ligand breaks down only by the one or two routes that a rough search with the learned potential PET-MAD found easiest, and takes H in one order. That choice matters: for one Ru precursor, adding other cycles' carbon fragments cut the growth 7 to 600 times, and the precursor's own deposition thousands of times.", "rates": "Harmonic transition-state theory, on the adsorbates' own modes less a saddle's lowest, with those under 50 cm⁻¹ raised to that, and ideal gases with their full entropy. There's no tunnelling, and equivalent paths count once. Diffusion and a molecule's landing in its adsorbed state are assumed to have no barrier. An atom joins or leaves a solid, with no barrier, as a bare adatom. On a flat face a lone one usually lies well above the solid, so the last ligand may leave more easily at a real step or island. A metal atom can also do so with one of the face's O, as at a kink, and in a further run with one halogen. Either can give etching, which may or may not be real. Where DFT's layers of a compound film's own elements, or of Al or Zn, gather into islands, atoms also pass straight between those and the solids, which can speed etching as well as growth, though a step's values are a lone adatom's. Other atoms first have to leave theirs.", "simulation": "Our own mean-field rate equations, with 15 sites a nm² and nothing fitted to measurements, ran from the clean face for up to 100 cycles. Residues can go on building up for thousands, so even a growth that isn't marked as still changing may later fall, or stop. By-products never return, one with a metal, Si or B but no C or H leaves no faster than its vapour pressure in that functional allows (where it isn't also a reactant, and the calculated solids and 100 Pa of O2 can make it up; RPBE's is often many powers of ten above the others', and can give false etching), and the face keeps its structure. In a cycle, residues stay on top and block the face, and a solid that their chemical potentials favour is only noted. The precursor was also run by itself, on the steps that all its cycles on this face share, and once more with its metal's carbides, nitrides, oxides and phosphides free to grow and one atomic layer of the film within reach. Any carbon of its own can also become graphite, with no barrier, in a third such run, and in no other. In those three its own O, and its N except on a nitride, are crowded as its other fragments are. No other solid has a surface of its own, so the model can miss the growth of an oxide that ends a real window. The cycles ended sooner only where they repeated exactly, or were very slow to integrate. Any others are marked as still changing if their deposit varied by over 5% plus 0.005 atoms a nm² in the last 30, unless they swing. A swing's mean can depend on the time steps. Bare foreign adatoms that are under 1e-20 a site name no solid, unless the face also holds islands of them, or bare carbon chains.", "crowding": "A fragment's binding weakens as in DFT's layers of it, or of one with the same two or more atoms other than H, and steeply beyond the densest, which a small cell can make too sharp for a large ligand. Any other, and NH3, is raised by the layer's spreading pressure times its van der Waals footprint, and if it's volatile by at most its binding. Any attraction in DFT's layers is left out, unless single atoms gather into islands. A gas with a calculated vapour pressure counts as volatile above 1e-4 Pa, a sharp switch that can itself start or stop the growth. Only this cycle's own layers lend their curves, so another cycle on this face may crowd the same fragment differently. A molecule that may lie on top of the layer takes almost no room, so one that evaporates slowly can pile up past a layer. A metal complex's saddle is raised as its reactants are, and any other by the mean of its two sides. There are no hydrogen bonds between unlike species, so NH3 and H2O are hindered too much. In 5678 of our rev-vdW-DF2 calculations of a fragment or a saddle in a layer of another, made after this rule was chosen, the mean rise was 0.52 eV, and 0.80 eV by this rule, whose mean error was 0.50 eV (77% of the rises' mean size). 40% of those layers were of O, CO, Cl or F, and 75% on pure metals. A full layer can jam, since a step's products need their whole size in it, which can give a false lack of growth. Growth can be very sensitive to those sizes: making one residue 7% smaller cut one cycle's a hundredfold, and giving fragments that differ only in H their own sizes, in place of one, moved some onsets by over 200 K, in several functionals alike. The model also assumes that H crowds only H, that bare metal atoms crowd only each other, that a co-reactant's own O, N, halogen, Si, B, Al or Zn species crowd only each other (but for O beside a halide or oxide precursor), and that all the rest crowd each other. In DFT's layers those groups do crowd each other. The assumption stands in for a real layer's defects and for reactions on top of it, so the groups' amounts can add up to more than a real face holds. One further run has a single group. Where a layer was calculated in two cells, and its lone fragment binds more strongly in the wider one than in the narrower, that gain is left out, as is any smaller repulsion."}, "checks_against_measurements": ["This model missed our pass mark against published processes (70% of each outcome right, and temperatures within 50 K, better than guessing their median and 75% in order). So did an earlier version, whose cases guided its changes. It ran at its own doses, on flat faces, and is fitted to no case, but wasn't built blind to any. Growth counted, self-limited or not, at any temperature that the paper tried, unless one foreign solid stayed favoured. The figures are rev-vdW-DF2's. Its new cases are too few for a pass. Of 6 processes that grew the metal, it grew it in 3, but all of those are just old cases with one more dose. In 6 that grew an oxide or a nitride, it grew no metal, but nothing else either. For 7 precursors, its temperatures of decomposition were a mean 219 K from the published ones (42% of the absolute temperature; +162 K with its sign), or 120 K (23%; +40 K) if their carbon can become graphite, against 85 K for guessing their median. Many of the published ones are only upper bounds, and one is disputed. On the old cases, which are no test of the changes, it grew the metal in 19 of the 24 that did (RPBE in 4, and rev-vdW-DF2 in 2 if every adsorbate crowds every other), and wrongly in 3 of the 11 that didn't. It was off by 78 K (16%; +58 K) in 18 lowest reported temperatures of growth, against 47 K for guessing, and by 267 K (50%; +255 K) in 8 of decomposition, or 126 K (24%; +37 K) with graphite, against 86 K. Temperatures outside 50 to 650 °C count as those ends, and without graphite 9 of the 15 precursors didn't decompose below 650 °C. Most of the processes that grew the metal burn the ligands of Ru, Rh or Ir, and none confirms the model's growth from a chloride, or of a silicide or an aluminide.", "Against the tabulated enthalpies of 26 whole reactions of 12 precursors (halides, carbonyls and RuO₄), for each molecule of precursor, the mean absolute error was 1.57 eV (47% of the mean size) in rev-vdW-DF2, 1.59 (47%) in r²SCAN+rVV10, 1.94 (57%) in optB88-vdW and 1.76 (52%) in RPBE. Every one was too far uphill in every method, so the methods' spread doesn't show this error. VASP repeated three of them in all but RPBE, and was a further 0.05 to 0.36 eV uphill (2% to 13% of the error). In rev-vdW-DF2, 93 differences between them of over 0.3 eV (5.1 on average) were 15% off, and 95% had the right sign. So rev-vdW-DF2 missed our pass mark (0.5 eV and 15%). For 3 that burn two precursors' ligands, the mean absolute error was 5.53 eV (8.9% of the mean size) in rev-vdW-DF2, 4.46 (7.1%) in r²SCAN+rVV10, 5.67 (9.1%) in optB88-vdW and 4.88 (7.8%) in RPBE. So rev-vdW-DF2 missed our pass mark (the same).", "Against 15 barriers of small molecules on Ru, Rh, Ir and NiAl, derived from measurements (three are those of functionals that match molecular beams, one of them RPBE), the mean absolute error was 0.41 eV (46% of the mean size) in rev-vdW-DF2, 0.50 (55%) in r²SCAN+rVV10, 0.35 (39%) in optB88-vdW and 0.16 (18%) in RPBE. On average rev-vdW-DF2 put the 7 from the gas 0.56 eV (77%) too low, the 5 splittings on the surface 0.29 eV (31%) too low and the 3 recombinations 0.28 eV (22%) too high. In rev-vdW-DF2, 29 differences between them of over 0.2 eV (0.87 on average) were 58% off, and 86% had the right sign. So rev-vdW-DF2 missed our pass mark (0.2 eV and 25%, with differences under 50% off and 85% right in sign). RPBE met it. Trends between faces are barely tested. No measured case had a halogen, a precursor or a large ligand, or was on Mo or a silicide.", "Against 9 binding energies of H, O and small molecules on Ru, Rh and Ir, derived from measurements, the mean absolute error was 0.33 eV (29% of the mean size) in rev-vdW-DF2, 0.49 (43%) in r²SCAN+rVV10, 0.33 (29%) in optB88-vdW and 0.29 (25%) in RPBE. In rev-vdW-DF2, all of them were too strong. RPBE's error is mostly that of NH₃ and two alkanes, which it binds too weakly or not at all. In rev-vdW-DF2, 7 differences between them of over 0.2 eV (0.61 on average) were 25% off, and 100% had the right sign. So rev-vdW-DF2 missed our pass mark (0.2 eV and 25%, with differences under 50% off and 85% right in sign). Trends between faces are barely tested. No measured case had a halogen, a precursor or a large ligand, or was on Mo or a compound."], "this_network": {"fragments": 60, "steps": {"with a saddle": 95, "with no saddle on their lowest proposed path": 3}, "layers": 17}, "how_steps_are_given": "Each functional's list is the reaction energy and the barrier (electronic, in eV), and log10 of the rate constant per second at 200, 300 and 400 °C. All are for the bare face, and count from reactants that lie apart, so crowding changes them. A rate is the constant times each reactant's coverage, and a landing's is for one site at its dose's pressure. The bonds and the prefactor are rev-vdW-DF2's, and the prefactor goes with the electronic barrier at 300 °C. The lists of fastest steps rank only scissions, chosen transfers and desorption, and not additions or most other reverse steps, which may be faster.", "cycle": {"simulation": "rev-vdW-DF2's at 375 °C", "outcome": "self-limited growth", "its last cycle's balance for each Rh atom, to two figures, without traces but with side reactions, which an endless supply of gas can make huge": "Rh(CH2CHCH2)(CO)2(g) + 19000 NH3(g) → Rh(s) + 0.5 CH3CHCH2(g) + 0.26 C2H2(g) + 0.98 HCN(g) + 2 CO(g) + 28000 H2(g) + 9400 N2(g)", "route": "One closed route along that cycle's net flows, for one unit of Rh. Others run beside it, so its net reaction needn't be the balance.", "net": {"reaction": "Rh(CH2CHCH2)(CO)2(g) + 1/2 NH3(g) → Rh(s) + 5/6 CH3CHCH2(g) + 1/2 HCN(g) + 2 CO(g) + 1/2 H2(g)", "electronic energy, and free energy at 200, 300 and 400 °C with each gas at 1 bar, in eV": {"rev-vdW-DF2": [1.79, 0.02, -0.31, -0.63], "r²SCAN+rVV10": [1.96, 0.18, -0.14, -0.46], "optB88-vdW": [1.7, -0.07, -0.4, -0.72], "RPBE": [1.85, 0.07, -0.25, -0.57]}, "agreement": "The functionals agree on the sign at 300 °C, where they differ by up to 0.26 eV, or 95% of its mean size.", "by_other_methods": {"about": "Enthalpy at 298 K, partly from measurement. The gases and the solid's free atoms are in each method, in Gaussians, with rev-vdW-DF2's vibrations. The atoms condense by their elements' measured enthalpies of sublimation (CRC Handbook, 2000), and a compound forms from its elements in rev-vdW-DF2. It has no spin–orbit coupling, whose lowering of a heavy atom would put deposition further downhill. No rate or simulation uses it. Against the tabulated enthalpies of 12 reductions of gaseous halides and oxides by H₂, the mean absolute error was 0.46 eV (20% of the mean size) in ωB97M-V, 0.55 (23%) in ωB97M(2) and 0.35 (15%) in CCSD(T). So ωB97M-V missed our pass mark (0.5 eV and 15%). On the 26 reactions by which the slabs' methods were checked, the mean absolute error was 0.72 eV (21% of the mean size) in ωB97M-V, 0.85 (25%) in ωB97M(2) and 0.32 (9.4%) in CCSD(T). On the 3 that burn ligands, the mean absolute error was 1.68 eV (2.7% of the mean size) in ωB97M-V, 1.68 (2.7%) in ωB97M(2) and 0.32 (2.1%) in CCSD(T) (on the 1 that gave a value). No scored case had Rh or Ir.", "enthalpy_at_25_°C_eV": {"CCSD(T)": 0.83, "ωB97M-V": 0.49, "ωB97M(2)": 1.09}}}, "doses": [{"dose": "Rh(CH2CHCH2)(CO)2", "sum": "Rh(CH2CHCH2)(CO)2(g) → Rh(s) + 5/6 CH3CHCH2(g) + 2 CO(g) + 1/6 C2* + 1/6 C*", "steps": [{"step": "Rh(CH2CHCH2)(CO)2(g) → Rh(CH2CHCH2)(CO)2*", "rev-vdW-DF2": [-4.3, 0.0, 3.8, 3.7, 3.7], "r²SCAN+rVV10": [-4.9, 0.0, 3.8, 3.7, 3.7], "optB88-vdW": [-4.17, 0.0, 3.8, 3.7, 3.7], "RPBE": [-2.3, 0.0, 3.8, 3.7, 3.7]}, {"step": "Rh(CH2CHCH2)(CO)2* → Rh(CH2CHCH2)(CO)* + CO*", "rev-vdW-DF2": [-0.39, 0.11, 12.1, 12.2, 12.4], "r²SCAN+rVV10": [-0.43, 0.13, 11.8, 12.1, 12.2], "optB88-vdW": [-0.39, 0.06, 12.5, 12.6, 12.7], "RPBE": [-0.48, 0.05, 12.7, 12.8, 12.9], "bonds_at_the_saddle": "Rh–C 2.36 Å", "log10_prefactor": 13.2}, {"step": "Rh(CH2CHCH2)(CO)* → Rh(CH2CHCH2)* + CO*", "rev-vdW-DF2": [-0.05, 0.39, 8.5, 9.2, 9.7], "r²SCAN+rVV10": [-0.01, 0.4, 8.5, 9.2, 9.7], "optB88-vdW": [-0.04, 0.41, 8.3, 9.1, 9.6], "RPBE": [-0.11, 0.48, 7.6, 8.5, 9.1], "bonds_at_the_saddle": "Rh–C 2.44 Å", "log10_prefactor": 12.7}, {"step": "Rh(CH2CHCH2)* → Rh* + CH2CHCH2*", "note": "Its lowest proposed path had no saddle. Any further barrier is the height of a pose on that path over the lowest one.", "rev-vdW-DF2": [-0.13, 0.05, 12.5, 12.7, 12.9], "r²SCAN+rVV10": [-0.11, 0.08, 12.2, 12.5, 12.7], "optB88-vdW": [-0.18, 0.0, 13.0, 13.1, 13.1], "RPBE": [-0.23, 0.0, 13.0, 13.1, 13.1], "log10_prefactor": 13.1}, {"step": "CH2CHCH2* → CH2CHCH* + H*", "times": "1/6", "rev-vdW-DF2": [0.26, 0.68, 6.4, 7.4, 8.2], "r²SCAN+rVV10": [0.17, 0.68, 6.4, 7.4, 8.1], "optB88-vdW": [0.36, 0.76, 5.6, 6.7, 7.6], "RPBE": [0.57, 0.85, 4.6, 5.9, 6.9], "bonds_at_the_saddle": "C–H 1.64 Å", "log10_prefactor": 13.4}, {"step": "CH2CHCH* → CHCHCH* + H*", "times": "1/6", "rev-vdW-DF2": [-0.28, 0.45, 9.7, 10.3, 10.7], "r²SCAN+rVV10": [-0.38, 0.4, 10.2, 10.7, 11.0], "optB88-vdW": [-0.21, 0.57, 8.3, 9.2, 9.7], "RPBE": [-0.09, 0.66, 7.4, 8.4, 9.1], "bonds_at_the_saddle": "C–H 1.45 Å", "log10_prefactor": 14.2}, {"step": "CHCHCH* → CHCHC* + H*", "times": "1/6", "rev-vdW-DF2": [-0.53, 0.21, 12.0, 12.2, 12.4], "r²SCAN+rVV10": [-0.59, 0.19, 12.2, 12.4, 12.5], "optB88-vdW": [-0.47, 0.29, 11.1, 11.5, 11.7], "RPBE": [-0.58, 0.17, 12.5, 12.6, 12.7], "bonds_at_the_saddle": "C–H 1.43 Å", "log10_prefactor": 14.1}, {"step": "CHCHC* → CCHC* + H*", "times": "1/6", "rev-vdW-DF2": [0.36, 0.97, 4.5, 6.1, 7.2], "r²SCAN+rVV10": [0.32, 0.97, 4.5, 6.1, 7.2], "optB88-vdW": [0.46, 1.09, 3.3, 5.1, 6.4], "RPBE": [0.5, 1.13, 2.9, 4.8, 6.1], "bonds_at_the_saddle": "C–H 1.56 Å", "log10_prefactor": 14.7}, {"step": "CCHC* → CHC* + C*", "times": "1/6", "rev-vdW-DF2": [-0.89, 1.06, 2.3, 4.2, 5.6], "r²SCAN+rVV10": [-1.07, 1.0, 3.0, 4.8, 6.0], "optB88-vdW": [-0.8, 1.21, 0.8, 2.9, 4.5], "RPBE": [-0.83, 1.16, 1.3, 3.4, 4.9], "bonds_at_the_saddle": "C–C 1.80 Å", "log10_prefactor": 13.6}, {"step": "CHC* → C2* + H*", "times": "1/6", "rev-vdW-DF2": [0.39, 1.05, 3.4, 5.1, 6.4], "r²SCAN+rVV10": [0.32, 1.05, 3.4, 5.2, 6.4], "optB88-vdW": [0.44, 1.11, 2.7, 4.6, 5.9], "RPBE": [0.48, 1.13, 2.5, 4.5, 5.8], "bonds_at_the_saddle": "C–H 1.56 Å", "log10_prefactor": 14.4}, {"step": "CH2CHCH2* + H* → CH3CHCH2*", "times": "5/6", "rev-vdW-DF2": [0.47, 0.63, 5.9, 7.1, 7.9], "r²SCAN+rVV10": [0.54, 0.69, 5.3, 6.6, 7.5], "optB88-vdW": [0.43, 0.66, 5.6, 6.8, 7.7], "RPBE": [0.37, 0.6, 6.2, 7.4, 8.2], "bonds_at_the_saddle": "C–H 1.38 Å", "log10_prefactor": 12.6}, {"step": "CH3CHCH2* → CH3CHCH2(g)", "times": "5/6", "rev-vdW-DF2": [1.68, 1.68, -0.3, 2.7, 4.8], "r²SCAN+rVV10": [1.95, 1.95, -3.2, 0.3, 2.7], "optB88-vdW": [1.64, 1.64, 0.1, 3.0, 5.0], "RPBE": [0.77, 0.77, 9.4, 10.7, 11.6], "log10_prefactor": 17.4}, {"step": "CO* → CO(g)", "times": "2", "rev-vdW-DF2": [2.17, 2.17, -6.7, -2.8, -0.1], "r²SCAN+rVV10": [2.37, 2.37, -8.8, -4.5, -1.6], "optB88-vdW": [2.11, 2.11, -6.1, -2.3, 0.3], "RPBE": [1.76, 1.76, -2.3, 0.9, 3.0], "log10_prefactor": 16.3}, {"step": "Rh* → Rh(s)", "reaction_energy_eV": {"rev-vdW-DF2": -0.4, "r²SCAN+rVV10": -0.39, "optB88-vdW": -0.38, "RPBE": -0.34}}]}, {"dose": "NH3", "sum": "1/2 NH3(g) + 1/6 C2* + 1/6 C* → 1/2 HCN(g) + 1/2 H2(g)", "steps": [{"step": "NH3(g) → NH3*", "times": "1/2", "rev-vdW-DF2": [-1.21, 0.0, 5.3, 5.2, 5.2], "r²SCAN+rVV10": [-1.32, 0.0, 5.3, 5.2, 5.2], "optB88-vdW": [-1.2, 0.0, 5.3, 5.2, 5.2], "RPBE": [-0.71, 0.0, 5.3, 5.2, 5.2]}, {"step": "NH3* → NH2* + H*", "times": "1/2", "rev-vdW-DF2": [-0.35, 0.86, 4.2, 5.6, 6.5], "r²SCAN+rVV10": [-0.43, 0.86, 4.3, 5.6, 6.5], "optB88-vdW": [-0.32, 0.91, 3.7, 5.1, 6.1], "RPBE": [-0.24, 0.97, 3.1, 4.6, 5.7], "bonds_at_the_saddle": "N–H 1.43 Å", "log10_prefactor": 13.1}, {"step": "NH2* → NH* + H*", "times": "1/2", "rev-vdW-DF2": [0.19, 1.26, 2.0, 4.0, 5.4], "r²SCAN+rVV10": [0.14, 1.29, 1.7, 3.7, 5.2], "optB88-vdW": [0.25, 1.35, 1.1, 3.2, 4.7], "RPBE": [0.34, 1.44, 0.1, 2.4, 4.0], "bonds_at_the_saddle": "N–H 1.55 Å", "log10_prefactor": 15.1}, {"step": "NH* → H* + N*", "times": "1/2", "rev-vdW-DF2": [-0.13, 1.06, 3.4, 5.1, 6.4], "r²SCAN+rVV10": [-0.22, 1.08, 3.2, 5.0, 6.2], "optB88-vdW": [-0.1, 1.11, 2.9, 4.7, 6.0], "RPBE": [-0.1, 1.09, 3.1, 4.9, 6.2], "bonds_at_the_saddle": "N–H 1.46 Å", "log10_prefactor": 14.5}, {"step": "C2* + H* → CHC*", "times": "1/6", "rev-vdW-DF2": [-0.39, 0.66, 6.0, 7.2, 8.1], "r²SCAN+rVV10": [-0.32, 0.73, 5.3, 6.6, 7.6], "optB88-vdW": [-0.44, 0.67, 5.9, 7.2, 8.0], "RPBE": [-0.48, 0.65, 6.1, 7.3, 8.2], "bonds_at_the_saddle": "C–H 1.56 Å", "log10_prefactor": 13.1}, {"step": "CHC* → CH* + C*", "times": "1/6", "rev-vdW-DF2": [-0.02, 1.45, -1.7, 0.9, 2.8], "r²SCAN+rVV10": [-0.16, 1.52, -2.4, 0.3, 2.3], "optB88-vdW": [0.11, 1.52, -2.4, 0.3, 2.3], "RPBE": [0.09, 1.49, -2.1, 0.6, 2.5], "bonds_at_the_saddle": "C–C 1.91 Å", "log10_prefactor": 13.7}, {"step": "CH* → C* + H*", "times": "1/6", "rev-vdW-DF2": [-0.16, 0.72, 6.8, 7.9, 8.7], "r²SCAN+rVV10": [-0.24, 0.72, 6.8, 7.9, 8.7], "optB88-vdW": [-0.09, 0.81, 5.8, 7.1, 8.0], "RPBE": [-0.11, 0.77, 6.2, 7.5, 8.3], "bonds_at_the_saddle": "C–H 1.37 Å", "log10_prefactor": 14.2}, {"step": "C* + N* → CN*", "times": "1/2", "rev-vdW-DF2": [0.06, 1.67, -4.6, -1.5, 0.7], "r²SCAN+rVV10": [0.15, 1.82, -6.3, -2.9, -0.5], "optB88-vdW": [-0.04, 1.57, -3.6, -0.7, 1.4], "RPBE": [0.02, 1.58, -3.7, -0.8, 1.3], "bonds_at_the_saddle": "C–N 2.11 Å", "log10_prefactor": 13.1}, {"step": "CN* + H* → HCN*", "times": "1/2", "rev-vdW-DF2": [0.35, 0.72, 5.3, 6.7, 7.6], "r²SCAN+rVV10": [0.43, 0.78, 4.8, 6.2, 7.3], "optB88-vdW": [0.33, 0.75, 5.1, 6.5, 7.5], "RPBE": [0.38, 0.72, 5.3, 6.7, 7.6], "bonds_at_the_saddle": "C–H 1.49 Å", "log10_prefactor": 13.1}, {"step": "HCN* → HCN(g)", "times": "1/2", "rev-vdW-DF2": [2.24, 2.24, -6.2, -2.2, 0.7], "r²SCAN+rVV10": [2.55, 2.55, -9.5, -4.9, -1.6], "optB88-vdW": [2.06, 2.06, -4.3, -0.6, 2.0], "RPBE": [1.31, 1.31, 3.6, 6.0, 7.6], "log10_prefactor": 17.5}, {"step": "2 H* → H2*", "times": "1/2", "rev-vdW-DF2": [0.54, 0.55, 7.6, 8.7, 9.6], "r²SCAN+rVV10": [0.6, 0.6, 6.9, 8.2, 9.1], "optB88-vdW": [0.52, 0.55, 7.7, 8.9, 9.6], "RPBE": [0.48, 0.5, 8.2, 9.3, 10.0], "bonds_at_the_saddle": "H–H 1.06 Å", "log10_prefactor": 13.5}, {"step": "H2* → H2(g)", "times": "1/2", "rev-vdW-DF2": [0.59, 0.59, 8.3, 9.3, 10.0], "r²SCAN+rVV10": [0.75, 0.75, 6.5, 7.8, 8.7], "optB88-vdW": [0.52, 0.52, 9.0, 9.8, 10.4], "RPBE": [0.38, 0.38, 10.5, 11.1, 11.5], "log10_prefactor": 14.4}]}]}, "competing_reactions": {"fastest_steps_of_each_reactant_and_ligand": {"Rh(CH2CHCH2)(CO)2*": [{"step": "Rh(CH2CHCH2)(CO)2* → Rh(CO)2* + CH2CHCH2*", "rev-vdW-DF2": [-0.41, 0.04, 12.7, 12.8, 12.9], "r²SCAN+rVV10": [-0.42, 0.09, 12.2, 12.4, 12.5], "optB88-vdW": [-0.42, 0.0, 13.0, 13.1, 13.1], "RPBE": [-0.59, 0.0, 13.0, 13.1, 13.1], "log10_prefactor": 13.2}, {"step": "Rh(CH2CHCH2)(CO)2* → Rh(CH2CHCH2)(CO)* + CO*", "values": "as above"}, {"step": "Rh(CH2CHCH2)(CO)2* → Rh(CH2CHCH)(CO)2* + H*", "rev-vdW-DF2": [-0.11, 0.38, 9.6, 10.2, 10.6], "r²SCAN+rVV10": [-0.14, 0.4, 9.4, 10.0, 10.4], "optB88-vdW": [-0.1, 0.41, 9.3, 9.9, 10.4], "RPBE": [-0.05, 0.44, 9.0, 9.7, 10.2], "log10_prefactor": 13.5}, {"step": "Rh(CH2CHCH2)(CO)2* → Rh(CH2CHCH2)(CO)2(g)", "rev-vdW-DF2": [4.3, 4.3, -27.2, -19.3, -13.7], "r²SCAN+rVV10": [4.9, 4.9, -33.7, -24.6, -18.3], "optB88-vdW": [4.17, 4.17, -25.9, -18.2, -12.8], "RPBE": [2.3, 2.3, -5.9, -1.7, 1.2], "log10_prefactor": 18.5}], "NH3*": [{"step": "NH3* + NH* → 2 NH2*", "rev-vdW-DF2": [-0.54, 0.74, 5.1, 6.3, 7.0], "r²SCAN+rVV10": [-0.57, 0.77, 4.8, 6.0, 6.8], "optB88-vdW": [-0.56, 0.71, 5.4, 6.5, 7.2], "RPBE": [-0.59, 0.77, 4.7, 5.9, 6.8], "bonds_at_the_saddle": "N–H 1.25 Å, H–N 1.36 Å", "log10_prefactor": 12.7}, {"step": "NH3* + O* → NH2* + OH*", "rev-vdW-DF2": [-0.46, 0.75, 4.7, 6.0, 6.9], "r²SCAN+rVV10": [-0.56, 0.7, 5.2, 6.4, 7.2], "optB88-vdW": [-0.45, 0.73, 4.9, 6.1, 7.0], "RPBE": [-0.38, 0.86, 3.6, 5.0, 6.1], "bonds_at_the_saddle": "N–H 2.42 Å, H–O 0.99 Å", "log10_prefactor": 12.6}, {"step": "NH3* → NH2* + H*", "values": "as above"}, {"step": "NH3* → NH3(g)", "rev-vdW-DF2": [1.21, 1.21, 2.9, 4.9, 6.3], "r²SCAN+rVV10": [1.32, 1.32, 1.7, 3.9, 5.5], "optB88-vdW": [1.2, 1.2, 3.0, 5.0, 6.4], "RPBE": [0.71, 0.71, 8.3, 9.3, 10.1], "log10_prefactor": 15.6}], "CH2CHCH2*": [{"step": "CH2CHCH2* → CH2CHCH* + H*", "values": "as above"}], "CO*": [{"step": "CO* → C* + O*", "rev-vdW-DF2": [0.45, 1.7, -5.8, -2.8, -0.6], "r²SCAN+rVV10": [0.34, 1.67, -5.5, -2.5, -0.4], "optB88-vdW": [0.59, 1.78, -6.7, -3.5, -1.2], "RPBE": [0.75, 2.07, -9.8, -6.0, -3.4], "bonds_at_the_saddle": "C–O 2.04 Å", "log10_prefactor": 12.2}, {"step": "CO* → CO(g)", "values": "as above"}]}, "the_precursor_alone": {"about": "One dose and purge of the precursor on the clean face at 400 °C, in rev-vdW-DF2's simulation.", "gases_given_off_less_taken_up_per_nm2": {"CO(g)": 16, "H2(g)": 11, "Rh(CH2CHCH2)(CO)2(g)": -8.1, "CH3CHCH2(g)": 2.6, "C2H2(g)": 0.73}, "left_on_each_nm2": {"C2*": 6.6, "C*": 1.5}, "one_of_its_routes": "Rh(CH2CHCH2)(CO)2(g) → Rh(s) + 5/6 CH3CHCH2(g) + 2 CO(g) + 1/4 C2*", "steps": [{"step": "Rh(CH2CHCH2)(CO)2(g) → Rh(CH2CHCH2)(CO)2*", "values": "as above"}, {"step": "Rh(CH2CHCH2)(CO)2* → Rh(CH2CHCH2)(CO)* + CO*", "values": "as above"}, {"step": "Rh(CH2CHCH2)(CO)* → Rh(CH2CHCH2)* + CO*", "values": "as above"}, {"step": "Rh(CH2CHCH2)* → Rh* + CH2CHCH2*", "values": "as above"}, {"step": "CH2CHCH2* → CH2CHCH* + H*", "times": "1/6", "values": "as above"}, {"step": "CH2CHCH* → CHCHCH* + H*", "times": "1/6", "values": "as above"}, {"step": "CHCHCH* → CHCHC* + H*", "times": "1/6", "values": "as above"}, {"step": "CHCHC* → CCHC* + H*", "times": "1/6", "values": "as above"}, {"step": "CCHC* → CHC* + C*", "times": "1/6", "values": "as above"}, {"step": "CHC* → C2* + H*", "times": "1/6", "values": "as above"}, {"step": "CH2CHCH2* + H* → CH3CHCH2*", "times": "5/6", "values": "as above"}, {"step": "CH3CHCH2* → CH3CHCH2(g)", "times": "5/6", "values": "as above"}, {"step": "CO* → CO(g)", "times": "2", "values": "as above"}, {"step": "2 C* → C2*", "times": "1/12", "rev-vdW-DF2": [0.57, 2.02, -8.1, -4.4, -1.8], "r²SCAN+rVV10": [0.72, 2.25, -10.6, -6.4, -3.5], "optB88-vdW": [0.42, 1.91, -7.0, -3.4, -1.0], "RPBE": [0.5, 1.9, -6.9, -3.4, -0.9], "bonds_at_the_saddle": "C–C 1.93 Å", "log10_prefactor": 13.3}, {"step": "Rh* → Rh(s)", "values": "as above"}]}, "by_thermodynamics": {"about": "Each reactant's most favourable overall reaction by itself or with the film, whatever its rate, among the calculated solids and this network's gases, by rev-vdW-DF2's free energy at 300 °C.", "Rh(CH2CHCH2)(CO)2": {"reaction": "Rh(CH2CHCH2)(CO)2(g) → Rh(s) + 11/4 C(s) + CO2(g) + 5/4 CH4(g)", "electronic energy, and free energy at 200, 300 and 400 °C with each gas at 1 bar, in eV": {"rev-vdW-DF2": [-2.98, -3.39, -3.47, -3.55], "r²SCAN+rVV10": [-3.1, -3.51, -3.59, -3.67], "optB88-vdW": [-2.92, -3.33, -3.41, -3.49], "RPBE": [-2.18, -2.58, -2.67, -2.74]}, "agreement": "The functionals agree on the sign at 300 °C, where they differ by up to 0.92 eV, or 28% of its mean size."}, "NH3": {"reaction": "NH3(g) → 3/2 H2(g) + 1/2 N2(g)", "electronic energy, and free energy at 200, 300 and 400 °C with each gas at 1 bar, in eV": {"rev-vdW-DF2": [0.84, -0.01, -0.12, -0.24], "r²SCAN+rVV10": [0.99, 0.14, 0.03, -0.09], "optB88-vdW": [0.77, -0.08, -0.19, -0.31], "RPBE": [0.8, -0.05, -0.16, -0.28]}, "agreement": "The functionals disagree on the sign at 300 °C, where they differ by up to 0.22 eV, or 176% of its mean size."}}, "decomposition_in_the_gas": {"method": "Single points in Gaussian bases in our DFT code, on PBE0-D3(BJ) structures, for the single steps that a search with the learned potential OrbMol-v2 found likeliest. Saddles have transition-state theory's rates, and bonds that break without one a ceiling, from rejoining at every collision. The rates are for 10 Pa of the vapour in 100 Pa of N2, and are forward ones alone, so less is lost where the products rejoin. Surfaces, chains and routes of several steps aren't counted, and can be far faster. Against 5 measured rates of silanes' and aluminium alkyls' eliminations at high pressure, the rates were off by a mean factor of 18.1 in ωB97M-V, 19.8 in PBE0-D3(BJ) and 86.0 in r²SCAN-D4. As free-energy barriers, in ωB97M-V, 8 differences between them of over 0.2 eV (0.68 on average) were 29% off, and 100% had the right sign. So ωB97M-V missed our pass mark (tenfold, with differences under 50% off and 85% right in sign). No transition metal's rate was checked, nor the slowing at low pressure. These rates aren't in the simulation.", "Rh(CH2CHCH2)(CO)2": {"fastest_at_400_°C": "Rh(CH2CHCH2)(CO)2 → Rh(CH2CHCH2)(CO) + CO", "log10 of a ceiling on the calculated channels' forward rate per second at 200, 300 and 400 °C": {"ωB97M-V": [-1.3, 1.8, 3.7], "PBE0-D3(BJ)": [-3.8, 0.0, 2.5], "r²SCAN-D4": [-5.3, -1.3, 1.5], "ωB97M(2)": [-3.3, 0.4, 2.8], "CCSD(T)": [-2.2, 1.2, 3.3]}}, "NH3": {"fastest_at_400_°C": "NH3 → NH2 + H", "log10 of a ceiling on the calculated channels' forward rate per second at 200, 300 and 400 °C": {"ωB97M-V": [-38.2, -29.6, -23.6], "PBE0-D3(BJ)": [-36.8, -28.6, -22.7], "r²SCAN-D4": [-36.3, -28.1, -22.3], "ωB97M(2)": [-38.4, -29.8, -23.8], "CCSD(T)": [-37.9, -29.4, -23.5]}}}}, "simulated_growth": {"about": "Simulated every 25 °C. Growth is the metal's atoms a nm² in the last cycle, and counts from 0.15. It's unlimited, as in chemical vapour deposition, if it's over 30 or if a dose of the precursor by itself still deposits over a quarter as much after 200 to 1,900 s of it, on the shared steps, which lack any traps or routes that this cycle's add. That deposit may then still be changing, by tenfold or more. What one reactant deposits otherwise is named at about that share, and etching is a net loss of the metal. Such rates assume an endless supply of gas. Self-limited growth needn't be saturated, since the cycle may clear the residues that stop a reactant by itself. A window is where growth is self-limited, the metal's share of the deposit is within 9 at.% of the film's, the precursor doesn't go on depositing with its residues, and no foreign solid is named. One is named only if it's favoured at the end of every dose (in unlimited growth, of the precursor's), among the elements and the incomplete set of compounds, nearly all binary, that were calculated. The face also has to hold over one atom a nm² of each of its foreign elements, even if only in whole ligands, so a solid may be favoured within a window too. Of several, the one that gains most for each of its atoms is named, though another may be more stable. All four functionals put every checked deposition from a halide, a carbonyl or RuO4 too far uphill, by about half of its enthalpy's mean size, so a lack of growth, or etching, may be false even where they agree.", "doubt": "In the model all sites are alike, and each fragment and top has the best place that was found, so on this face every site can act as the step's edge, and the terraces have no paths of their own. As the precursor lands, a ligand already lets go of much of its hold on the metal, so its binding includes that, and its first barriers aren't those of the whole molecule. Whether a search finds such a form is partly chance, and can make similar precursors' binding differ by over 2 eV. The precursor's carbon has no sink in the model's main runs, so any that stays shuts the face, and limits the growth by assumption. A lack of deposition by the precursor alone, or a window's upper end, is therefore no sign that it's stable. In the other limit, if its carbon can also become graphite with no barrier, which may be too easy, the precursor alone first goes on depositing at 200 °C in rev-vdW-DF2. Only bare C atoms and chains become graphite, so any other fragments can jam the face, and delay that by over 100 K. Whether rev-vdW-DF2 has a window rests on which adsorbates are assumed to crowd each other.", "rev-vdW-DF2": {"°C": [100, 150, 200, 250, 300, 350, 400], "Rh in a cycle": [0.17, 0.043, 0.24, 1.8, 4.4, 11, 6.9], "Rh from the precursor alone, with no sink for its carbon": [0.0062, 0, 0.0073, 0.011, 0.0099, 0.02, 0.071], "Rh from the precursor alone, if its residues can form solids, and its carbon graphite, with no barrier": [0.0062, 0.011, 4.7, 12, 86, 660, 3700], "still_changing_in_the_last_cycle": "125 to 150 °C", "earlier_cycles_that_did_grow_where_the_last_doesn't,_if_ten_or_more": {"150 °C": 14, "175 °C": 13}, "C left in broken ligands by its first dose": [8.6, 8.7, 9.7, 12, 14, 14, 15], "at_75_°C_where_the_cycles_give_no_growth": {"left_on_each_nm2": {"H*": 5.4, "NH2*": 2.2, "CHCHC*": 2.0, "Rh(CH2CHCH)(CO)2*": 1.4}, "most_limiting_step": "Rh(CH2CHCH2)(CO)* → Rh(CH2CHCH2)* + CO*, in the dose and purge of NH3. Its barrier on the bare face is 0.39 eV. Made ten times faster both ways, it raises the growth a few cycles later from 0.017 to 0.08, the most of 18 tried that pile up no residue. Over the last 20 of 200 more cycles the mean growth is 0.079 with that haste, and 0.017 without."}}, "r²SCAN+rVV10": {"°C": [100, 150, 200, 250, 300, 350, 400], "Rh in a cycle": [0.039, 0.21, 0.16, 0.81, 3.3, 7.3, 12], "Rh from the precursor alone, with no sink for its carbon": [0, 0.029, 0.027, 0.015, 0.01, 0.0099, 0.024], "Rh from the precursor alone, if its residues can form solids, and its carbon graphite, with no barrier": [0, 0.029, 0.22, 7.3, 53, 630, 4600], "still_changing_in_the_last_cycle": "125 to 175 °C", "earlier_cycles_that_did_grow_where_the_last_doesn't,_if_ten_or_more": {"125 °C": 75, "175 °C": 22}, "C left in broken ligands by its first dose": [9.6, 8.5, 9.3, 10, 13, 14, 15], "at_125_°C_where_the_cycles_give_no_growth": {"left_on_each_nm2": {"H*": 5.7, "CHCHC*": 3.5, "N*": 2.9, "Rh(CH2CHCH)(CO)2*": 0.5}, "most_limiting_step": "None was confirmed. Making Rh(CH2CHCH2)(CO)2* → Rh(CO)2* + CH2CHCH2* ten times faster both ways raises the growth a few cycles later from 0.14 to 0.55, the most of 20 tried that pile up no residue, but that gain fades. Over the last 20 of 200 more cycles the mean growth is 0.13 with that haste, and 0.11 without. No other step was followed so long."}}, "optB88-vdW": {"°C": [100, 150, 200, 250, 300, 350, 400], "Rh in a cycle": [0.17, 0.044, 0.3, 2.1, 9.2, 18, 32], "Rh from the precursor alone, with no sink for its carbon": [0.005, 0.027, 0.029, 0.038, 0.82, 5.9, 24], "Rh from the precursor alone, if its residues can form solids, and its carbon graphite, with no barrier": [0.005, 0.029, 0.039, 1.6, 22, 95, 550], "still_changing_in_the_last_cycle": "125 to 150 °C", "earlier_cycles_that_did_grow_where_the_last_doesn't,_if_ten_or_more": {"150 °C": 13, "175 °C": 14}, "C left in broken ligands by its first dose": [5.3, 7.0, 9.3, 12, 13, 14, 14], "at_75_°C_where_the_cycles_give_no_growth": {"left_on_each_nm2": {"NH2*": 2.5, "CHCHC*": 1.7, "Rh(CH2CHCH)(CO)2*": 1.6, "H*": 1.2}, "most_limiting_step": "CO* → CO(g), in the dose and purge of Rh(CH2CHCH2)(CO)2. Its barrier on the bare face is 2.11 eV. Made ten times faster both ways, it raises the growth a few cycles later from 0.021 to 0.074, the most of 17 tried that pile up no residue. Over the last 20 of 200 more cycles the mean growth is 0.073 with that haste, and 0.021 without."}}, "RPBE": {"°C": [100, 150, 200, 250, 300, 350, 400], "Rh in a cycle": [0.024, 0.35, 0.3, 0.82, 3.1, 9.0, 6.5], "Rh from the precursor alone, with no sink for its carbon": [0, 0.012, 0.011, 0, 0, 0.019, 0.069], "Rh from the precursor alone, if its residues can form solids, and its carbon graphite, with no barrier": [0, 0.035, 2.3, 35, 290, 2600, 14000], "still_changing_in_the_last_cycle": "50 to 100 and 200 °C", "earlier_cycles_that_did_grow_where_the_last_doesn't,_if_ten_or_more": {"50 °C": 14, "75 °C": 18, "100 °C": 26, "125 °C": 16}, "C left in broken ligands by its first dose": [3.9, 6.0, 11, 11, 11, 11, 10], "at_125_°C_where_the_cycles_give_no_growth": {"left_on_each_nm2": {"N*": 3.2, "CCHC*": 3.2, "C*": 0.29, "CHCHC*": 0.27}, "most_limiting_step": "NH3* → NH2* + H*, in the dose and purge of NH3. Its barrier on the bare face is 0.97 eV. Made ten times faster both ways, it raises the growth a few cycles later from 0.087 to 0.25, the most of 11 tried that pile up no residue. Over the last 20 of 200 more cycles the mean growth is 0.28 with that haste, and 0.085 without."}}, "rev-vdW-DF2, if every adsorbate crowds every other": {"50 to 250 °C": "no growth of Rh, with solid C favoured", "275 to 650 °C": "unlimited growth, with solid C favoured"}}, "one_simulated_cycle": {"about": "Cycle 3 of rev-vdW-DF2's simulation at 375 °C, on each nm². Only the largest amounts are given.", "doses": [{"dose": "Rh(CH2CHCH2)(CO)2", "gases_given_off_less_taken_up": {"CO(g)": 18, "Rh(CH2CHCH2)(CO)2(g)": -8.8, "H2(g)": 8.1, "CH3CHCH2(g)": 4.4, "C2H2(g)": 0.58, "HCN(g)": 0.33, "N2(g)": 0.19}, "left_after_its_purge": {"C2*": 6.6, "C*": 1.4, "N*": 0.18}}, {"dose": "NH3", "gases_given_off_less_taken_up": {"H2(g)": 250000, "NH3(g)": -160000, "N2(g)": 82000, "HCN(g)": 8.3, "C2H2(g)": 1.7}, "left_after_its_purge": {"C*": 2.4, "N*": 0.56, "CN*": 0.33, "C2*": 0.052}}]}, "simulated_window_up_to_400_°C": {"rev-vdW-DF2": "350 to 400 °C", "r²SCAN+rVV10": "400 °C", "optB88-vdW": "none", "RPBE": "350 to 400 °C", "agreement": "The functionals disagree on whether there is one.", "rev-vdW-DF2, if every adsorbate crowds every other": "none", "what the precursor's own deposition leaves of each window if its carbon can also become graphite with no barrier": {"rev-vdW-DF2": "none", "r²SCAN+rVV10": "none", "RPBE": "none"}, "caveat": "Within rev-vdW-DF2's window, a long dose of the precursor by itself favours solid C. It might go on decomposing on that solid, which the model can't show, so a real window may end far lower.", "solids_within_a_cycle": "At 375 °C rev-vdW-DF2 favours solid C after Rh(CH2CHCH2)(CO)2, by 1.14 eV an atom. The model keeps such atoms on top, for another dose to remove, so a real film may be less pure, or that solid.", "self-limited growth, without the window's other conditions": {"rev-vdW-DF2": "100 to 125 and 200 to 400 °C", "r²SCAN+rVV10": "150 and 200 to 400 °C", "optB88-vdW": "100 to 125 and 200 to 325 °C", "RPBE": "150 to 400 °C"}}}